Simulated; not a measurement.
{"formula": "Sr2ZnPtO6", "space_group": "C2/m", "property": "magnetic ground state among collinear orders", "method": {"name": "r²SCAN", "program": "dft", "known_error": "On oxides and halides that come out as metals without a U in our tests, it told rightly whether a magnet has a net moment or is an antiferromagnet in 25 of 44, and gave moments to 32 of 38 that have no magnetic order. Its competing phases and elements may have used any of our builds. Put on one zero, their energies agreed within 0.13 meV per atom in nine of ten, but about one magnetic run in fifty ended in another state."}, "notes": ["The moments are spins alone, and a site's is that within a sphere whose radius is about 0.4 of its atom's shortest bond.", "A label such as O2 counts that element's sites, in the structure's order.", "The values with spin–orbit coupling rest on a further run, with no atom moved and the spins started along c. All the others leave it out.", "Without a U, r²SCAN can turn an insulating oxide or halide with moments into a metal.", "The magnetic orders were compared without spin–orbit coupling, which is strong on Pt, and can change which is lowest.", "r²SCAN can give a metal moments that are too large, or that the real one lacks, and can choose the wrong order."], "caution": "Some of these results are doubtful; see the notes after them.", "structure": {"cell": {"a": 9.667, "b": 5.567, "c": 5.678, "beta": 125.69}, "sites": [["Sr", "4i", 0.2502, 0, 0.7473], ["Zn", "2a", 0, 0, 0], ["Pt", "2d", 0, 0.5, 0.5], ["O", "4i", 0.256, 0, 0.1929], ["O", "8j", 0.0338, 0.2547, 0.2919]], "relaxed_in": "r²SCAN", "starting_structure": "a calculated one from the Open Quantum Materials Database"}, "values": {"magnetic_order": "ferromagnetic", "kind_of_order_is_decided_in_this_method": true, "net_moment_μB_per_formula_unit": 2.0, "magnetisation_T": 0.19, "site_moments_μB": {"Pt": 0.59, "O2": 0.18, "O1": 0.19}, "spin_polarisation_at_fermi_level_percent": -98, "whole_band_gap_of_the_insulating_spin_eV": 2.1, "with_spin_orbit": {"sizes_of_spin_moments_μB": {"Pt": 0.46, "O": 0.14}, "net_spin_moment_μB_per_formula_unit": 1.54}, "without_it_on_the_same_k_points": {"sizes_of_spin_moments_μB": {"Pt": 0.59, "O": 0.19}, "net_spin_moment_μB_per_formula_unit": 2.0}, "list_of_orders": [{"order": "parallel spins", "energy_meV_per_magnetic_atom": 0}, {"order": "spins opposed in 1/3 of the Pt–Pt pairs at 5.57 Å and none at 5.60 Å", "energy_meV_per_magnetic_atom": 11.1}, {"order": "spins opposed in 2/3 of the Pt–Pt pairs at 5.57 Å and none at 5.60 Å", "energy_meV_per_magnetic_atom": 19.2}, {"order": "spins opposed in none of the Pt–Pt pairs at 5.57 Å and all at 5.60 Å", "energy_meV_per_magnetic_atom": 22}]}, "ground_state": {"method": "r²SCAN", "program": "dft", "energy_above_hull_meV_per_atom": 34}, "notes_on_the_results": {"notes": ["By their coarse meshes of k-points, the list's energies can be several meV off.", "The polarisation is averaged over about 0.1 eV, and is negative since it favours the minority spin.", "The crystal's relaxation began in space group P-1 with 10 atoms in the primitive cell, and ended within 0.03 Å of the higher symmetry of space group C2/m.", "This is the lowest state found from eight collinear starts. The list's distances and energies, per Pt, are from rougher runs with fewer k-points, on the structure relaxed from parallel spins. With the two compared states relaxed and with the full k-points, the best other state of short period (spins opposed in 2/3 of the pairs at 5.57 Å and none at 5.60 Å) lies 14.1 meV per Pt higher. An order that turns over less often, as with two layers up and two down, or unevenly, as with one spin in four, lies closer to parallel spins, at +10.7 meV per Pt with the full k-points, but isn't counted as the best other state. The list leaves out further states, from +24 up.", "It is a half-metal, with its gap in the majority spin.", "Spin–orbit coupling takes the ground state's density of states at the Fermi level from 0.37 to 0.26 per eV per atom.", "By the formula's charges, its Pt has four 5d electrons, and in an octahedron spin–orbit coupling usually leaves such an ion with no moment (J = 0). So the real crystal may well have no moments on Pt, and no order of them. In our tests K₂OsBr₆ and Ba₂YIrO₆ kept their moments even with the coupling, though both are really non-magnetic (Warzanowski et al., doi:10.1103/PhysRevB.108.125120, 2023; and Hammerath et al., arXiv:1707.06027, 2017)."]}}